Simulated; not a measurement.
{"formula": "Mg(ClO4)2·2H2O", "space_group": "C2/m", "property": "surface energy and band edges", "of": {"face": "(1 0 0)", "termination": "O, with O at 0.24 Å and 2 H at 0.53 Å beneath it as cut"}, "method": {"name": "r²SCAN+rVV10 on a slab, with HSE06 for the band edges that are marked so", "program": "dft", "known_error": "In our tests on ten faces, ionisation energies were on average 0.4 eV off in HSE06 and 0.8 in r²SCAN, and up to 1.1 and 1.7 too low (MgO), and seven faces' affinities 0.3 and 0.4 eV off on average, and up to 0.9 and 1.2; the surface energy is untested."}, "notes": ["Layers, chains or molecules can stay where the learned potential left them, with forces under the limit, so the outer atoms' moves are unsure.", "The cut breaks no bond between nearest neighbours.", "The slab is bare and stoichiometric. A learned potential (PET-OMat) chose its cut and starting positions, from which r²SCAN+rVV10 relaxed it, with its middle held. A reconstruction may have been missed.", "The remaining notes are on the crystal's structure and ground state.", "The gap in r²SCAN+rVV10 is typically 20 to 30% too narrow, by our tests."], "caution": "Some of these results are doubtful; see the notes after them.", "values": {"surface_energy_J_per_m2": 0.13, "ionisation_energy_eV": 8.44, "electron_affinity_eV": 1.99, "ionisation_energy_hse06_eV": 9.36, "electron_affinity_hse06_eV": 1.53, "gap_at_face_eV": 6.45, "tensile_surface_stress_averaged_over_directions_N_per_m": 0.1, "outer_atoms_move_out_from_slab_middle_A": {"O": -0.33}}, "structure": {"cell": {"a": 13.952, "b": 5.232, "c": 5.235, "beta": 108.27}, "sites": [["Mg", "2a", 0, 0, 0], ["H", "8j", 0.1539, 0.1484, 0.8249], ["Cl", "4i", 0.3754, 0, 0.6743], ["O", "4i", 0.1207, 0, 0.8675], ["O", "4i", 0.3244, 0, 0.8736], ["O", "4i", 0.3062, 0, 0.4061], ["O", "8j", 0.0598, 0.2756, 0.2922]], "relaxed_in": "r²SCAN+rVV10", "starting_structure": "a calculated one from the Materials Project", "slab": {"atoms": 51, "thickness_A": 19.9, "surface_cell": {"a": 5.23, "b": 5.23, "gamma": 90.0}}}, "ground_state": {"method": "r²SCAN+rVV10", "program": "dft", "energy_above_hull_meV_per_atom": 47, "magnetic_order": "none"}, "notes_on_the_results": {"notes": ["The gap is wider than any in our tests, so the band edges may be off by more than in those."]}, "run_times": {"this_property": ["The learned potential PET-OMat, first guess at the structure, which DFT may not use (17 atoms): 9 s on 4 vCPUs (Intel Xeon).", "The learned potential PET-OMat, screening and relaxations of candidate slabs, 3 runs (at most 128 atoms): from 3.5 min (1 face) to 8.6 min (14 faces) on 16 vCPUs, summing to 16 min.", "r²SCAN+rVV10 relaxation in a fixed cell, 6 runs (16 k-points, cell with vacuum): from 18 s (85 atoms, 3 steps) to 39 s (51 atoms, 9 steps) on 16 vCPUs, summing to 2.4 min.", "r²SCAN+rVV10 single point, 8 runs (cell with vacuum): from 7 s (34 atoms, 16 k-points) to 46 s (51 atoms, 16 k-points) on 16 vCPUs, summing to 2.1 min.", "r²SCAN+rVV10 single point, 4 runs: from 10 s (17 atoms, 4×4×4 k-mesh) to 17 s (34 atoms, 9 k-points, cell with vacuum) on 4 vCPUs (Intel Xeon), summing to 54 s.", "r²SCAN+rVV10 single point with band energies, 3 runs (16 k-points, cell with vacuum): from 19 s (51 atoms, bands at 28 k-points) to 69 s (85 atoms, bands at 26 k-points) on 16 vCPUs, summing to 2.0 min.", "r²SCAN+rVV10 single point with band energies, 2 runs (17 atoms, bands at 1 k-point): 8 s (32 k-points) and 9 s (48 k-points) on 4 vCPUs (Intel Xeon).", "HSE06 single point with band energies (17 atoms, 32 k-points, bands at 2 k-points): 17 s on 16 vCPUs (Intel Xeon).", "HSE06 single point, 3 runs (9 k-points, cell with vacuum): from 18 s (34 atoms) to 36 s (51 atoms) on 16 vCPUs (AMD EPYC), summing to 85 s.", "Together these used 6.4 vCPU-hours.", "These runs were for 3 cuts of its faces together."]}}